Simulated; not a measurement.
{"formula": "CaSiO3", "space_group": "C2/c", "property": "point defect", "of": {"defect": "interstitial O"}, "method": {"name": "r²SCAN supercell at one k-point, searched from several starting structures in PBEsol, relaxed in VASP, given its energies by single points in our DFT code, corrected for its size, and set against HSE06's band edges", "program": "VASP 6.6.1 for the supercells' structures, with our DFT code for their energies, our DFT code for the band edges and the permittivity, and pydefect 0.10.1 for the correction", "known_error": "This sort of defect wasn't checked systematically, but donors' levels deeper than 0.1 eV were 0.4 eV from measured ones on average, and anion vacancies' 0.6 eV; formation energies were 0.5 eV off for Schottky and Frenkel pairs, nearly all in halides, and a like calculation of neutral oxygen vacancies was 0.8 eV off. All those tests but the oxygen vacancies' had VASP's energies for the supercells, and not our DFT code's. The cells weren't relaxed again in our DFT code, which would usually change the energies only slightly. A capture's relaxation and emission peak are more sensitive to that."}, "notes": ["Charges from +2 to −2 were calculated, in a supercell of 90 atoms whose images lie 10.5 Å apart. There, at one mean-value k-point, away from Γ, VASP relaxed 17 defect structures with PBEsol, and then, with r²SCAN, the best at each charge that the defect held. A relaxation stops, often at its first step in the second functional, once it is predicted to gain under 4 meV more in the first or 8 meV in the second, and that gain is counted. One that runs out of steps may have up to 50 meV left. The size correction (after Kumagai and Oba) uses a static permittivity of 7.6 to 10.4 by axis.", "The remaining notes are on the crystal's structure and ground state.", "A real form can lie above another if it is made at high pressure or temperature. DFT can also misrank two forms, as r²SCAN puts rutile above anatase, and hcp Co above bcc.", "The gap in r²SCAN is typically 20 to 30% too narrow, by our tests."], "caution": "The crystal's structure or ground state is in some doubt; see the notes after the results.", "values": {"host_band_gap_eV": 6.54, "stable_charges": [2, 1, 0, -2], "transition_levels": [{"charges": "+2/+1", "above_valence_band_eV": 0.42, "below_conduction_band_eV": 6.12}, {"charges": "+1/0", "above_valence_band_eV": 1.04, "below_conduction_band_eV": 5.5}, {"charges": "0/-2", "above_valence_band_eV": 2.57, "below_conduction_band_eV": 3.97}], "formation_energy_with_fermi_level_at_valence_band_top_eV": {"+2": 1.07, "+1": 1.49, "0": 2.53, "-1": 5.61, "-2": 7.67}, "formation_energy_with_fermi_level_in_mid_gap_eV": null, "growth_for_these_energies": {"favours_the_defect": "most", "chemical_potentials_from_elements_at_0_K_eV": {"O": -1.1}, "in_equilibrium_with": ["O₂ gas at 1000 K and 1 bar"]}, "opposite_growth": {"chemical_potentials_from_elements_at_0_K_eV": {"O": -4.61}, "in_equilibrium_with": ["elemental Si", "solid Ca₃Si₂O₇ from the Materials Project"], "adds_to_formation_energy_eV": 3.51}, "unpaired_electrons": {"+2": 0, "+1": 1, "0": 0, "-2": 0}, "capture_of_a_carrier": {"charge_before": 1, "captures": "electron", "zero_phonon_line_eV": 5.5, "relaxation_energy_eV": 1.59, "mean_phonon_energy_meV": 77, "huang_rhys_factor": 20.7, "classical_barrier_to_nonradiative_capture_eV": 2.4, "emission_peak_if_radiative_eV": 3.91, "emission_width_at_300_K_eV": 0.87}}, "structure": {"cell": {"a": 11.806, "b": 6.846, "c": 10.513, "beta": 111.26}, "sites": [["Ca", "4c", 0.25, 0.25, 0], ["Ca", "8f", 0.0869, 0.2407, 0.499], ["Si", "4e", 0, 0.8407, 0.25], ["Si", "8f", 0.1281, 0.4528, 0.2447], ["O", "4e", 0, 0.3581, 0.25], ["O", "8f", 0.0499, 0.0558, 0.8948], ["O", "8f", 0.1116, 0.3061, 0.7477], ["O", "8f", 0.1277, 0.4043, 0.096], ["O", "8f", 0.2293, 0.3989, 0.3876]], "relaxed_in": "r²SCAN", "starting_structure": "a measured one from the Crystallography Open Database"}, "ground_state": {"method": "r²SCAN", "program": "our DFT code", "energy_above_hull_meV_per_atom": 17, "magnetic_order": "none"}, "notes_on_the_results": {"notes": ["Aligned by the mean electrostatic potential, HSE06's valence-band top lies 0.79 eV below r²SCAN's, and its conduction-band bottom 0.30 eV above r²SCAN's, whose gap is 5.45 eV with the supercell's settings. Unless it is said below, a deep level stays put while those edges move, so its depth changes by that edge's shift.", "The formation energies and levels are from single points in our DFT code with r²SCAN, at the same k-point, on the structures that VASP relaxed: the perfect cell's and the defect's at charges of +2, +1, 0, −1 and −2. The elements' energies are our DFT code's too, as the chemical potentials are. The structures, the spins, the orbitals that decide which states count and the relaxation that follows a capture are VASP's. So are r²SCAN's own gap and band edges above, and the energy by which the perfect crystal traps a carrier, which therefore compares only roughly with the energies here.", "The level (0/−2) takes more than one electron at once (negative U), and there the charge −1 lies 0.51 eV higher.", "At a charge of −2, it has 2 Si at 1.67 Å, and 2 Si atoms have moved 0.8 to 0.9 Å towards it. At a charge of 0, it has 1 O at 1.51 Å. At a charge of +1, with one unpaired electron and 52% of the atoms' spin on one O, it has 1 O at 1.40 Å. At a charge of +2, it has 2 O at 1.47 to 1.50 Å, and 2 O atoms have moved 0.8 Å towards it.", "From its element at 0 K, whatever else that would form, it costs 1.10 eV less.", "At a charge of +1 the defect can capture an electron from the conduction-band bottom, which frees 5.50 eV. The atoms then move, and give 1.59 eV to phonons, so the emission peaks at 3.91 eV. Of that relaxation, 0.47 eV is the correction for the cell's size, mostly for the ions' polarisation beyond it. The motion and its forces are only those within the cell. By the forces that set off that motion, the phonons' mean energy is 77 meV, and so the Huang–Rhys factor is 21. That makes the band 0.82 eV wide at half its height in the cold, and 0.87 eV at 300 K. The two states' parabolas cross 2.4 eV up, which is the classical barrier to capture without light. Any error in HSE06's gap passes into these energies. Stiff modes rule the phonons' mean energy, so the Huang–Rhys factor is a lower bound. In our tests in GaN, this method's emission peaks were 0.15 to 0.9 eV too low.", "O₂ is taken as no richer than at 1000 K and 1 bar, and all else is at 0 K. With the Fermi level less than 2.70 eV below the conduction-band bottom its energy is below zero, so it would form until it had pushed the Fermi level back.", "The level (+2/+1) lies inside r²SCAN's own valence band, and would leave the gap if it moved with that edge to HSE06's. By this method, the last hole at a charge of +2 and +1 is bound hardly more deeply, if at all, than one that traps itself in the perfect crystal, which gains 1.05 eV with its self-interaction avoided. So it may belong or pass to the host, and those charges may not be stable. Each charge's spin was chosen at a k-point that splits degenerate levels, and in PBEsol unless another came close there, so a higher one may be the true one. Only its likeliest places were calculated, so a lower one may have been missed. Only the nearest neighbours are listed, so longer bonds may be left out. HSE06 often makes so wide a gap too narrow, by a few tenths of an eV or, in the widest, by over 2 eV, so levels may lie further from one edge or both than is given, and one just inside the true gap may be missed. The edges' error also passes into the formation energies of charged states, and of those with a shallow or localised carrier.", "At one or more charges, the potentials at the distant atoms, on which the correction for the supercell's size is aligned, disagree among themselves. So that correction is unusually uncertain there, and the values that it's likeliest to spoil aren't given.", "The remaining notes are on the crystal's structure and ground state.", "The crystal lies 17 meV per atom above another structure of this formula, a measured one (COD 9005777) in space group P-1."]}, "run_times": {"this_property": ["Our DFT code, r²SCAN single point, 7 runs: from 11 s (30 atoms, 24 k-points) to 2.2 min (91 atoms, 1 k-point, spin-polarised, charged cell) on 4 vCPUs, summing to 8.6 min.", "Our DFT code, HSE06 single point with band energies (30 atoms, 15 k-points, bands at 1 k-point): 64 s on 16 vCPUs (AMD EPYC).", "Our DFT code, r²SCAN single point with band energies (30 atoms, 63 k-points, bands at 4 k-points): 11 s on 16 vCPUs (AMD EPYC).", "Our DFT code, r²SCAN DFPT Γ-point phonons, permittivity and Born charges with their ground state (30 atoms, 24 k-points, further k-points of its own for the field's response): 6 s on one H100 GPU.", "pydefect, finite-size charge corrections, 19 runs: 2 to 4 s each on 4 vCPUs, summing to 42 s.", "Its runs, timed or not, include those on the perfect crystal, and any on an element, but not those behind its hull of competing phases."]}}